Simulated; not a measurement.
{"formula": "Sc2BiS", "space_group": "R-3m", "property": "orbital make-up of the electronic states", "method": {"name": "r²SCAN, with Löwdin's projections of the states", "program": "our DFT code", "known_error": "In our tests on 61 crystals, our DFT code and VASP agreed within 0.05 eV on a centre and 1 point on a share nine times in ten, but another choice of orbitals often changes a share by 10 to 60% of itself, and typically moves a centre by 0.1 eV, or by 0.3 for an early metal's d and 0.7 for a metal's p."}, "notes": ["Our DFT code projects the states on free atoms' orbitals, made orthogonal by Löwdin's method, and our own script averages over energy, so counts and shares are approximate.", "A shell's centre is the mean energy of the middle 80% of its filled states, over all its element's atoms, and its marks are the means around their 10% and 90% points. Its count includes its share of the bonds, so a formally empty shell has one too.", "Energies are from the Fermi level, and states are counted down to −17 eV. A shell may have gaps between its marks, so its centre is a mean and needn't be a level. Weight in a distant band can pull a mark far out, and the centre too.", "Densities of states are of both spins, and are converged to about 5%, except beside narrow peaks and in dips. Those at the Fermi level are averaged over about 0.1 eV, so beside a steep edge they take in its tail.", "The rest of the states lies in shells that aren't named, such as most elements' outer s, or in no orbital, as between the atoms. Most metals' empty p shells aren't projected on, so their neighbours' counts and shares take in part of that weight.", "The d shell of Sc is wide enough to take in part of the neighbours' states, so its weight in the filled states and at the Fermi level can be too high.", "These states are calculated without spin–orbit coupling, which would split Bi 6p."], "values": {"filled_shells": {"Sc 3d": {"electrons_per_atom": 1.9, "centre_eV": -2.65, "lower_mark_eV": null, "upper_mark_eV": -0.2}, "Bi 6s": {"electrons_per_atom": 1.7, "centre_eV": -11.21, "lower_mark_eV": -11.9, "upper_mark_eV": -10.0}, "Bi 6p": {"electrons_per_atom": 3.9, "centre_eV": -2.64, "lower_mark_eV": -4.6, "upper_mark_eV": -0.9}, "S 3p": {"electrons_per_atom": 4.8, "centre_eV": -5.47, "lower_mark_eV": -6.4, "upper_mark_eV": -4.3}}, "states_at_the_fermi_level_per_eV_per_atom": 0.52, "mean_states_per_eV_per_atom_in_ranges_from_the_fermi_level": {"−1.5 to 0 eV": 0.4, "−0.3 to 0 eV": 0.49, "0 to 0.3 eV": 0.51, "0 to 1.5 eV": 0.72}, "shares_at_the_fermi_level_percent": {"Sc 3d": 80, "Bi 6p": 9, "S 3p": 3, "the rest": 8}, "states_at_the_fermi_level_per_eV_per_atom_of_its_element": {"Sc 3d": 0.82, "Bi 6s": 0.009, "Bi 6p": 0.19, "S 3p": 0.052}}, "structure": {"cell": {"a": 3.901, "c": 19.978}, "sites": [["Sc", "6c", 0, 0, 0.2368], ["Bi", "3a", 0, 0, 0], ["S", "3b", 0, 0, 0.5]], "relaxed_in": "r²SCAN", "starting_structure": "a calculated one from the Alexandria database"}, "ground_state": {"method": "r²SCAN", "program": "our DFT code", "energy_above_hull_meV_per_atom": 94, "magnetic_order": "none"}, "notes_on_the_results": {"notes": ["Part of Sc 3d lies far down, among the s bands, which pull its lower mark down to −8.0 eV, so that isn't given as a value.", "Within 1.5 eV of the Fermi level the density of states, per eV and atom and averaged over about 0.1 eV, is highest (1.67) at the upper end of that range. Within 1.5 eV of the Fermi level it is lowest (0.29) at the lower end of that range."]}, "run_times": {"this_property": ["Our DFT code, r²SCAN single point with density of states (4 atoms, 11×11×11 k-mesh, 20×20×20 k-mesh for the density of states): 16 s on 16 vCPUs (AMD EPYC)."]}}